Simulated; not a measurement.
{"material": "amorphous As₂₇Te₇₃", "family": "selector and phase-change alloys", "design": {"base": "Te", "second": "As", "second_percent": 27, "third": null, "third_percent": 0, "fourth": null, "fourth_percent": 0}, "nominal_atomic_percent": {"As": 27.0, "Te": 73.0}, "method": "A learned potential (a NEP) cooled 6 melts of about 100 atoms (starting temperature 1200 K) at 0.7 to 2.1 K/ps, under 0.3 GPa, and another, PET-MAD, annealed them. r²SCAN+rVV10 then relaxed each glass's atoms and volume at 0 K. The melts were cooled under a load, which was chosen to bring six trial glasses near their measured densities. So fast a quench leaves more disorder than a real glass has, and the composition may really crystallise or unmix. VASP then calculated the cells in r²SCAN+rVV10 at one k-point, without spin. A cell counts as relaxed if no force is over 0.15 eV/Å. A learned potential proposes how the ions follow a strain or a field, and directions in which it slides are pinned. That can leave one cell's modulus a fifth too high. The moduli are Voigt's averages, an upper bound. Neighbours are counted within 0.4 Å of the sum of their covalent radii but not across four-membered rings, and their means are over the atoms. The mean bond length averages each kind of bond's median. The formation energy is from the elements' crystals and molecules, whose runs had their own cutoff and k-meshes, with no correction. The electrons' responses are plain r²SCAN's. The spectrum is of independent electrons on a finer mesh, with the empty bands raised by HSE06's shift. Tauc's line is fitted where α is 100,000 to 400,000 per cm. The index is at 1550 nm, from that spectrum alone. The index leaves out the defects' absorption, below the Tauc gap or under 0.25 eV in r²SCAN. A nearly gapless cell's index can be a fifth from the others'.", "check_against_measurements": {"summary": "Against measurements on chalcogenide films and glasses, this method's mean error, and its root-mean-square error in a change, were: density 3% low and 4% (32 cases, and 1 with no value); Young's modulus 14% low and 20% (32 cases); index 7% high and 11% (18 cases); dielectric constant κ 4% high and 24% (8 cases, and 2 with no value); Tauc gap 22% low and 29% (27 cases). Over amorphous materials of all sorts, they were 1% high and 2% for 50 bond lengths, and 1% high and 13% for 53 coordination numbers. Between like materials the Tauc gap did no better than predicting no change. There were too few cases to judge dielectric constant κ. No formation energy or thermal conductivity was compared.", "properties": {"density": {"bar": "met", "least_change_taken_as_resolved": "10%"}, "Young's modulus": {"bar": "missed, with an error in a change of 20%, against a bar of 13% and 44% for predicting no change", "least_change_taken_as_resolved": "22%"}, "refractive index": {"bar": "missed, with an error in a change of 11%, against a bar of 3.5% and 22% for predicting no change", "least_change_taken_as_resolved": "13%"}, "mean bond length": {"bar": "missed, with an error in a change of 2.7% among films, against a bar of 2% and 22% for predicting no change", "least_change_taken_as_resolved": "4%"}, "mean coordination number": {"bar": "missed, with an error in a change of 13% (15% among films), against a bar of 10% and 69% for predicting no change", "least_change_taken_as_resolved": "17%"}}, "failed": {"Tauc gap, between like materials": "an error in a change of 29%, against a bar of 9% and 24% for predicting no change"}}, "remarks": ["Tauc's line is fitted to the cells' mean r²SCAN spectrum of independent electrons, raised by that much, where α is 100,000 to 400,000 cm⁻¹."], "density_g_per_cm3": {"mean": 5.462, "standard_error": 0.032, "cells": 6}, "youngs_modulus_gpa": {"mean": 17.881, "standard_error": 0.683, "cells": 6}, "refractive_index": {"mean": 4.617, "standard_error": 0.21, "cells": 4}, "tauc_gap_ev": {"mean": 0.707, "standard_error": 0.067, "cells": 4}, "mean_coordination": {"mean": 2.38, "standard_error": 0.02, "cells": 6}, "mean_bond_length_angstrom": {"mean": 2.715, "standard_error": 0.005, "cells": 6}, "formation_energy_ev_per_atom": {"mean": 0.12, "standard_error": 0.002, "cells": 6}, "reuss_lower_bound_on_youngs_modulus_gpa": 16.522, "neighbours": {"As": {"As": {"number": 0.938, "median_distance_angstrom": 2.501}, "Te": {"number": 2.08, "median_distance_angstrom": 2.654}}, "Te": {"As": {"number": 0.769, "median_distance_angstrom": 2.654}, "Te": {"number": 1.374, "median_distance_angstrom": 2.837}}}, "spectrum": {"note": "Near and below the gap it includes the defect states that so fast a quench leaves.", "photon_energy_ev": [0.2, 0.7, 1.2, 1.7, 2.2, 2.7, 3.2, 3.7], "epsilon_2": [0.0, 5.677, 8.175, 15.964, 19.663, 18.642, 15.877, 12.658]}, "notes_on_the_results": {"remarks": ["1 of the 6 melts showed Bragg peaks at first, and ended amorphous only when cooled again, faster.", "Cell 1 gave no response to a field. Its gap in r²SCAN is under 0.25 eV, which is too narrow for a finite field.", "Cell 3 gave no response to a field. The electrons didn't reach self-consistency.", "Cell 4 gave no response to a field. Its gap in r²SCAN is under 0.25 eV, which is too narrow for a finite field.", "HSE06's highest filled and lowest empty levels at Γ, which may be a defect's, lie 0.36, 1.08, 0.96, 0.44 eV apart in the cells. It puts the six levels on each side of the gap 0.31 eV further apart, on average, than r²SCAN does.", "The cells' own indices are 4.901, 4.230, 4.306, 5.073, and those cells' mean density is 5.468 g/cm³.", "These cells' mean spectrum absorbs at the index's wavelength (α is about 50,000 cm⁻¹), so that figure is the real part."]}, "run_times": ["melt and quench on a learned NEP in LAMMPS, and an anneal on PET-MAD-S 1.6, 6 runs (97 to 103 atoms): 873 to 1,333 s each on 4 vCPUs (AMD EPYC).", "r²SCAN+rVV10 relaxation in VASP, 6 runs (97 to 103 atoms): 1,470 to 2,940 s each on 16 vCPUs (AMD EPYC, Intel Xeon).", "r²SCAN response to a field in VASP, with no result, 3 runs: 91 to 8,336 s each on 16 vCPUs (AMD EPYC, Intel Xeon).", "r²SCAN+rVV10 elastic constants in VASP, 6 runs (97 to 103 atoms): 1,064 to 1,875 s each on 16 vCPUs (AMD EPYC, Intel Xeon).", "HSE06 levels in VASP, 4 runs (97 to 103 atoms): 180 to 305 s each on 16 vCPUs (AMD EPYC, Intel Xeon).", "r²SCAN optical spectrum in VASP, 4 runs (97 to 103 atoms): 568 to 872 s each on 16 vCPUs (AMD EPYC).", "r²SCAN response to a field in VASP (103 atoms): 4,642 s on 16 vCPUs (Intel Xeon).", "r²SCAN+rVV10 force constants in VASP (103 atoms): 610 s on 16 vCPUs (AMD EPYC)."]}